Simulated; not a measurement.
{"formula": "ScHf2Sn", "space_group": "Cmcm", "property": "optical response and colour of a metal", "method": {"name": "r²SCAN", "program": "dft", "known_error": "In our tests on 21 metals, its reflectance near 633 nm missed the measured one by 4 percentage points in the median, but by 19 to 28 in copper, TiN and AuAl₂, and in an earlier test by 38 in VN."}, "notes": ["The spectrum is that of independent particles, without local fields or spin–orbit coupling. The free electrons' damping isn't calculated, but taken as 0.1 eV. The transitions between bands are smeared by 0.1 eV, and their lifetimes, which would smooth peaks and dips, are left out.", "A reflectance is a flat surface's at normal incidence, and the colour is that of its mirror reflection in daylight. They and ε are means over polarisations. The film is free-standing and has that mean ε, and the sunlight is AM1.5G. The sphere is far smaller than the wavelength, and a value for a range is a mean over photon energy.", "The lowest plasmon is taken as the first energy at which ε₁ rises through zero with an ε₂ under 2, or under 5 if that zero is sharp. The strongest peak of energy loss can lie far higher. Over 8 eV ε₁ often grazes zero, so the plasmon can be many eV wide, and another zero could have counted. Its energy hasn't been tested against measurement."], "structure": {"cell": {"a": 4.276, "b": 20.401, "c": 4.282}, "sites": [["Sc", "4c", 0, 0.1885, 0.25], ["Hf", "4c", 0, 0.553, 0.25], ["Hf", "4c", 0, 0.9446, 0.25], ["Sn", "4c", 0, 0.3344, 0.25]], "relaxed_in": "r²SCAN", "starting_structure": "a calculated one from the Alexandria database"}, "values": {"unscreened_plasma_energy_of_free_electrons_eV": 2.06, "least_unscreened_plasma_energy_over_polarisations_eV": 1.02, "polarisation_of_plasmon_and_onset": "along c", "lowest_plasmon_eV": 15.57, "interband_onset_eV": null, "reflectance_percent": {"450 nm": 47, "550 nm": 54, "633 nm": 54, "650 nm": 54}, "permittivity_at_633_nm": {"ε1": 1.6, "ε2": 22}, "interband_ε2": {"0.5 eV": 32, "0.75 eV": 38, "1 eV": 33, "1.25 eV": 30, "1.5 eV": 28, "2 eV": 22, "3 eV": 12, "5 eV": 8.5}, "colour_CIELAB": {"L*": 78, "a*": 0, "b*": 6, "C*": 6}, "sunlight_absorbed_by_an_opaque_piece_percent": 46, "daylight_through_a_10_nm_film_percent": 24, "width_of_hyperbolic_range_eV": 0.0, "absorption_of_a_small_sphere_in_water_um2_per_um3": {"400 to 700 nm": 16, "700 to 1350 nm": 4.5}, "mean_interband_ε2_from_800_to_2500_nm": 33}, "ground_state": {"method": "r²SCAN", "program": "dft", "energy_above_hull_meV_per_atom": 0, "magnetic_order": "none"}, "notes_on_the_results": {"notes": ["The free electrons' plasma energy is 2.06 eV (2.0 along a, 1.0 along b and 2.8 along c). The plasmon is given for light polarised along c, where the crystal conducts best. That polarisation's ε₁ first rises through zero at 0.40 eV, but with an ε₂ of 35 that is too damped to count as a plasmon. The lowest zero that is sharp, or has little loss, is the plasmon at 15.57 eV.", "Up to 8 eV, the mean ε₂ of the transitions between bands has local peaks of 39 at 0.8 eV and 10 at 5.5 eV. For light polarised along c, the ε₂ of the transitions between bands is already over 1 at 0.3 eV, the lowest energy that is looked at, so no onset is given. A clear window, in which it stays under 1 just above the plasmon, is looked for only where the plasmon lies under 5 eV.", "At 633 nm, by axis, ε is 2.0 + 23i along a, −1.5 + 24i along b and 4.4 + 19i along c. Depending on the polarisation, it reflects 54% along a, 58% along b and 50% along c, a contrast of 8 points.", "The absorption of a small sphere of it in water has no strong, clear peak between 0.5 and 5 eV, but rises to 51 μm² per μm³ by 5 eV. The sphere's plasmon needs ε₁ near −3.5 and a small ε₂.", "From 4.10 eV to 6.23 eV, ε₁ is negative for one polarisation and positive for another, and that is the widest of several such stretches. But to count as hyperbolic it has to be larger in size than ε₂ in both, and no such range is 0.05 eV wide. Within that stretch it comes nearest at 4.56 eV, where ε is −3.7 + 11i along a, 2.4 + 6.4i along b and −3.3 + 10i along c."]}, "run_times": {"this_property": ["r²SCAN single point with independent-particle optics (8 atoms, 360 k-points, 180-point k-mesh for the optics, 161 bands, k·p interpolation between the k-points): 2.8 min on 4 vCPUs (AMD EPYC)."]}}